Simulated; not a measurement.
{"formula": "Y2MgRh5Si2", "space_group": "P4/mbm", "property": "electric field gradients and quadrupole couplings", "method": {"name": "r²SCAN", "program": "dft", "known_error": "In our tests on 74 crystals, 83 quadrupole couplings of various elements lay typically 10% from the measured ones, and within 25% four times in five, though small ones can be far off."}, "notes": ["The gradients are for atoms at rest. Vzz is the tensor's principal value of largest size. A coupling is the size of eQVzz/h, for the isotope's tabulated quadrupole moment Q (Stone, IAEA, INDC(NDS)-0833, 2021). A site's number counts its element's sites in the structure's order."], "caution": "Some of these results are doubtful; see the notes after them.", "structure": {"cell": {"a": 9.835, "c": 3.406}, "sites": [["Y", "4g", 0.1747, 0.6747, 0], ["Mg", "2a", 0, 0, 0], ["Rh", "2c", 0, 0.5, 0.5], ["Rh", "8j", 0.0693, 0.2176, 0.5], ["Si", "4g", 0.376, 0.876, 0]], "relaxed_in": "r²SCAN", "starting_structure": "a calculated one from the Alexandria database"}, "values": {"sites": {"Y": {"Vzz_1e21_V_per_m2": 6.65, "asymmetry": 0.77}, "Mg": {"Vzz_1e21_V_per_m2": 0.16, "asymmetry": 0.0, "Vzz_axis": "along c", "isotope": "25Mg", "quadrupole_coupling_size_MHz": 0.779, "highest_NQR_line_MHz": 0.234}, "Rh1": {"Vzz_1e21_V_per_m2": -5.24, "asymmetry": 0.45}, "Rh2": {"Vzz_1e21_V_per_m2": 3.08, "asymmetry": 0.66}, "Si": {"Vzz_1e21_V_per_m2": -1.32, "asymmetry": 0.72}}}, "ground_state": {"method": "r²SCAN", "program": "dft", "energy_above_hull_meV_per_atom": 2, "magnetic_order": "none"}, "notes_on_the_results": {"notes": ["At Y, Rh1, Rh2 and Si, a coarser mesh of k-points may change the gradient by up to a quarter, or by 0.04 × 10²¹ V/m² where it is small."]}, "run_times": {"this_property": ["r²SCAN single point with electric field gradients, 2 runs (20 atoms): 15 s (600 k-points) and 15 s (288 k-points) on 16 vCPUs."]}}